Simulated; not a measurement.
{"property": "core-level binding energies and their shifts (XPS)", "surface": "amorphous Al₂O₃ with 7.2 OH per nm²", "species": "Hf(OEt)4 (tetraethoxohafnium), adsorbed whole. Its Hf is bonded to 3 O of the surface; 1 of its O is bonded to 1 Al of the surface. Within the slab 1 O–H bond opened and 1 O–H bond formed.", "structure_from": "r²SCAN+rVV10 in our DFT code relaxed it, after a search with a learned potential. It's the lowest structure found in which the adsorbate stays whole, and its reactions, which may lead lower, weren't searched for. In that functional it lies at -2.85 eV from the clean slab and the free adsorbate.", "series": ["Core levels after adsorption of compounds of Hf on amorphous Al₂O₃ with 7.2 OH per nm², changing the ligands"], "slab": "The slab was cut from a glass that the learned potential PET-MAD-S 1.6 quenched from the melt, and that r²SCAN+rVV10 relaxed to zero stress. Its lower part is held, and carries three split water molecules. That potential placed the water, and annealed the slab, and r²SCAN+rVV10 then chose among several forms. The cell holds 2 copies of that patch, and the counts and areas in its description are for one. Here its cell has 72 Al, 126 O, 48 H, Hf and 8 C in all, on 2.22 nm², which makes 0.45 of the added species per nm². This is one patch of 1.1 nm² of one glass, whose sites differ from each other and from other patches'. The clean face is metastable, as a rearranged form of a slab of 111 atoms lies about 1.0 eV lower in r²SCAN+rVV10.", "definition": "A binding energy is the energy that takes one electron out of that atom's core shell, with the other electrons relaxed and the nuclei held, as in the main line of an X-ray photoelectron spectrum (XPS). It counts from the clean face's vacuum level, with the substrate's own lines held where they are on the clean face, as spectra are aligned in practice. A measured spectrum counts from the sample's Fermi level, and so lies several eV lower, so it's the distances between the lines here, the substrate's included, that compare with one. A shift is this line less the other, so that a positive one is a higher binding energy. Its initial-state part is the change in the depth of the shell's Kohn–Sham level without a hole, and its final-state part is the rest, which is negative where the hole is better screened. Satellites, multiplets and vibrations are left out.", "method": "Plane-wave PAW DFT in VASP 6.6.1, in r²SCAN, HSE06 and PBEsol, all on that one structure, with a cutoff of 450 eV, real-space projectors, Gaussian smearing of 0.05 eV, the Γ point, and the Coulomb kernel cut off across the vacuum. The PAW files are Al_GW, O, H, Hf_sv_GW and C. Each energy is the difference of two self-consistent total energies, with and without the hole (ΔSCF). The hole is spherical and has no spin, and the rest of the core is frozen. The runs have no spin. The electron leaves the slab. Our own classical correction turns the thin slab, with a hole in every cell, into a thick solid with one hole. It treats the hole as a charge in a layered dielectric (after Komsa and Pasquarello, Phys. Rev. Lett. 110, 095505, 2013), whose permittivity is the slab's own answer to a field in r²SCAN. With a hole the bands' fillings are held, with few or no empty bands, so VASP's warnings of too few bands and of their order are expected. The energy is minimised until a step gains under 3 meV, or for at most 16 steps (twice, if those still gain over 30), in PBEsol from the ground state's orbitals, and then in each other functional from the last one's. That aims at the state which grows out of the ground state, though where the hole pulls an empty level down, electrons can drift into it. Charges are Bader's, from critic2, and count the hole's own. They're only a rough guide to a shift, since a hole makes its atom's basin swell, and the border between two atoms of one element moves easily. So a species' gain of Bader electrons overstates what the hole draws from the slab, most of all where its atom is bonded to the surface. A bond here is a distance within about 0.4 Å of the sum of two covalent radii.", "scale": "The calculation gives only differences, so each functional is made to match one measured line of each element, which no shift depends on: Hf 4f7/2 at 14.2 eV from the Fermi level in hafnium (as given by the X-Ray Data Booklet), with HSE06 made to match r²SCAN on HfCl4 gas instead; O 1s at 539.9 eV in H2O gas (as given by Ozaki et al., 2016); C 1s at 290.84 eV in CH4 gas (as given by Wang and Chong, 2025); Al 2p3/2 at 72.7 eV from the Fermi level in aluminium (as given by Preobrajenski et al., 2021), with HSE06 made to match r²SCAN on AlCl3 gas instead. ", "known_errors": "Our lab check was on OH, water and small molecules on oxides, half of them on TiO₂. r²SCAN missed 14 measured shifts between two lines of one element in one sample by 0.30 eV on average, or 11% of their mean size (HSE06 by 0.31 eV and PBEsol by 0.29 eV), and by 1.1 at most, and had the right sign in 14 of the 14 of 0.2 eV or more. It missed 4 distances between lines of unlike elements by 0.34 eV on average, or 0.16% (HSE06 by 0.26 eV and PBEsol by 0.53 eV), and by 0.5 at most. That met our own marks. It had no case like this one, with such a species on this sort of substrate, so these values' errors may be larger. A transition metal's own line in a compound is less sure: r²SCAN missed 6 measured shifts of Ti, Cr, Fe and Co between gases by 0.45 eV on average, or 18% (HSE06 by 0.30 eV). The scale of Hf and Al is set in a metallic crystal, and carries over to other materials less well. On such scales r²SCAN's binding energies of gases were off from measurements by -0.1 to +0.1 eV for Sn, -1.2 to -0.3 eV for Ti, -1.1 to -0.3 eV for Cr, +0.3 to +0.4 eV for Fe and +0.2 to +0.9 eV for Co (at most 0.3%), and no other element was tested. A distance between such a line and another element's has that error too, and shifts between like compounds should be surer. On the molecules by which we chose the PAW files, r²SCAN's shifts differed on average from those of all-electron PySCF, whose whole core relaxes, by 0.04 eV for Hf (2%; 3 molecules; 0.25 eV in the final-state part alone), 0.03 eV for O (2%; 8 molecules; 0.05 eV in the final-state part alone), 0.05 eV for C (1%; 10 molecules; 0.03 eV in the final-state part alone) and 0.15 eV for Al (6%; 6 molecules; 0.09 eV in the final-state part alone). In tests on a few insulators and semiconductors, a line moved by 0.03 eV on average and 0.16 at most with the holes twice as far apart, at the same coverage (21 holes, in PBEsol); by 0.03 eV on average and 0.10 at most with a thicker slab (9 holes, in PBEsol); by 0.01 eV on average and 0.08 at most with a finer k-mesh (15 holes, in PBEsol); by 0.03 eV on average and 0.13 at most with a cutoff of 600 eV and exact projectors (9 holes, in r²SCAN). Between our thin slabs of one compound, the distance of the substrate's own lines from each other varies by up to about 0.4 eV (0.7 in SrTiO₃). No shift of a surface species from a free molecule was checked against measurements, and such a one also has the error of the face's vacuum level. The lines are for this coverage, and include the field of the species in the other cells. In three PBEsol tests outside metals, a quarter of the coverage moved a line by 0.14 to 0.37 eV, or 14 to 27% of the species' change to the vacuum level. A line also depends on its structure: bonds 0.02 Å shorter moved one molecule's Hf 4f by 0.22 eV.", "not_calculated": "The lines of 2 further sorts of atom in or beside the species.", "substrate": {"about": "Its own lines are of a hole on one atom near the clean slab's middle, which is only 5 Å under its outermost atoms, moved by their initial-state shifts to the mean of that element's atoms there.", "binding_energy_eV": {"Al 2p3/2": {"r²SCAN": 79.2, "HSE06": 79.16, "PBEsol": 78.93}, "O 1s": {"r²SCAN": 536.03, "HSE06": 535.99, "PBEsol": 536.04}}, "standard_deviation_of_those_atoms'_levels_in_r²SCAN_eV": {"Al": 0.38, "O": 0.44}, "electronic_permittivity_in_the_slab's_middle_in_r²SCAN": 2.8, "change_of_the_vacuum_level_from_the_clean_face's_in_r²SCAN_eV": 0.02}, "lines": [{"line": "Hf 4f7/2", "atom": "Hf1", "which_is": "Hf in Hf(OEt)4, bonded to 4 O, and to 3 O of the surface", "atoms_like_it_with_itself": 1, "bond_lengths_ang": {"O": [1.97, 1.98, 2.0, 2.24], "surface O": [2.32, 2.42, 2.49]}, "height_over_the_clean_face's_outermost_heavy_atom_ang": 0.4, "binding_energy_eV": {"r²SCAN": 20.99, "HSE06": 21.02, "PBEsol": 20.6}, "shifts": [{"from": "free Hf(OEt)4's Hf bonded to 4 O", "eV": {"r²SCAN": -0.36, "HSE06": -0.35, "PBEsol": -0.43}, "initial-state_part_in_r²SCAN_eV": 0.49, "final-state_part_in_r²SCAN_eV": -0.85}], "in_r²SCAN": {"bader_charge_without_and_with_the_hole_e": [2.63, 2.75], "species'_gain_of_bader_electrons_with_the_hole": 0.23, "correction_for_the_hole's_images_already_included_eV": 1.9}}, {"line": "O 1s", "atom": "O2", "which_is": "O in Hf(OEt)4, bonded to C and Hf, and to Al of the surface", "atoms_like_it_with_itself": 1, "bond_lengths_ang": {"C": [1.43], "Hf": [2.24], "surface Al": [1.84]}, "height_over_the_clean_face's_outermost_heavy_atom_ang": -0.1, "binding_energy_eV": {"r²SCAN": 536.18, "HSE06": 536.18, "PBEsol": 536.27}, "shifts": [{"from": "the substrate's own line", "eV": {"r²SCAN": 0.15, "HSE06": 0.19, "PBEsol": 0.23}, "initial-state_part_in_r²SCAN_eV": 0.0, "final-state_part_in_r²SCAN_eV": 0.15}, {"from": "free Hf(OEt)4's O bonded to C and Hf (the mean of 4 such atoms, at 536.63 eV in r²SCAN, which lie from 536.56 to 536.74)", "eV": {"r²SCAN": -0.44, "HSE06": -0.43, "PBEsol": -0.47}, "initial-state_part_in_r²SCAN_eV": 0.13, "final-state_part_in_r²SCAN_eV": -0.57}], "in_r²SCAN": {"bader_charge_without_and_with_the_hole_e": [-1.34, -0.78], "species'_gain_of_bader_electrons_with_the_hole": 0.13, "correction_for_the_hole's_images_already_included_eV": 1.85}}, {"line": "C 1s", "atom": "C3", "which_is": "C in Hf(OEt)4, bonded to 2 H, O and C", "atoms_like_it_with_itself": 4, "bond_lengths_ang": {"H": [1.1, 1.11], "O": [1.39], "C": [1.52]}, "height_over_the_clean_face's_outermost_heavy_atom_ang": 2.2, "binding_energy_eV": {"r²SCAN": 290.85, "HSE06": 290.88, "PBEsol": 290.84}, "shifts": [{"from": "free Hf(OEt)4's C bonded to 2 H, O and C", "eV": {"r²SCAN": -1.01, "HSE06": -1.02, "PBEsol": -1.01}, "initial-state_part_in_r²SCAN_eV": -0.22, "final-state_part_in_r²SCAN_eV": -0.79}], "in_r²SCAN": {"bader_charge_without_and_with_the_hole_e": [0.61, -0.51], "species'_gain_of_bader_electrons_with_the_hole": 0.09, "range_of_the_like_atoms'_initial-state_shifts_from_this_one_eV": [-0.03, 0.13], "correction_for_the_hole's_images_already_included_eV": 1.98}}, {"line": "O 1s", "atom": "O4", "which_is": "O in Hf(OEt)4, bonded to C and Hf", "atoms_like_it_with_itself": 3, "bond_lengths_ang": {"C": [1.41], "Hf": [2.0]}, "height_over_the_clean_face's_outermost_heavy_atom_ang": 0.0, "binding_energy_eV": {"r²SCAN": 535.39, "HSE06": 535.35, "PBEsol": 535.49}, "shifts": [{"from": "the substrate's own line", "eV": {"r²SCAN": -0.64, "HSE06": -0.64, "PBEsol": -0.55}, "initial-state_part_in_r²SCAN_eV": -0.53, "final-state_part_in_r²SCAN_eV": -0.11}, {"from": "free Hf(OEt)4's O bonded to C and Hf (the mean of 4 such atoms, at 536.63 eV in r²SCAN, which lie from 536.56 to 536.74)", "eV": {"r²SCAN": -1.23, "HSE06": -1.26, "PBEsol": -1.25}, "initial-state_part_in_r²SCAN_eV": -0.4, "final-state_part_in_r²SCAN_eV": -0.83}], "in_r²SCAN": {"bader_charge_without_and_with_the_hole_e": [-1.22, -0.71], "species'_gain_of_bader_electrons_with_the_hole": 0.11, "range_of_the_like_atoms'_initial-state_shifts_from_this_one_eV": [-0.23, 0.1], "correction_for_the_hole's_images_already_included_eV": 1.87}}, {"line": "C 1s", "atom": "C5", "which_is": "C in Hf(OEt)4, bonded to 3 H and C", "atoms_like_it_with_itself": 4, "bond_lengths_ang": {"H": [1.09, 1.09, 1.09], "C": [1.52]}, "height_over_the_clean_face's_outermost_heavy_atom_ang": 4.1, "binding_energy_eV": {"r²SCAN": 289.71, "HSE06": 289.72, "PBEsol": 289.73}, "shifts": [{"from": "free Hf(OEt)4's C bonded to 3 H and C (the one at 290.43 eV in r²SCAN, 1.52 Å from its heavy neighbour)", "eV": {"r²SCAN": -0.72, "HSE06": -0.72, "PBEsol": -0.72}, "initial-state_part_in_r²SCAN_eV": -0.17, "final-state_part_in_r²SCAN_eV": -0.55}], "in_r²SCAN": {"bader_charge_without_and_with_the_hole_e": [-0.03, -1.12], "species'_gain_of_bader_electrons_with_the_hole": 0.07, "range_of_the_like_atoms'_initial-state_shifts_from_this_one_eV": [-0.06, 0.05], "correction_for_the_hole's_images_already_included_eV": 2.13}}, {"line": "O 1s", "atom": "O6", "which_is": "surface O bonded to H and 2 Al, and to Hf of the species", "atoms_like_it_with_itself": 1, "bond_lengths_ang": {"H": [0.99], "Al": [1.84, 1.95], "species Hf": [2.42]}, "hydrogen_bonds": ["donated to O, 1.83 Å from the H"], "height_over_the_clean_face's_outermost_heavy_atom_ang": -1.4, "binding_energy_eV": {"r²SCAN": 537.06, "HSE06": 537.03, "PBEsol": 537.03}, "shifts": [{"from": "the substrate's own line", "eV": {"r²SCAN": 1.03, "HSE06": 1.04, "PBEsol": 0.98}, "initial-state_part_in_r²SCAN_eV": 0.65, "final-state_part_in_r²SCAN_eV": 0.38}], "in_r²SCAN": {"bader_charge_without_and_with_the_hole_e": [-1.52, -0.92], "correction_for_the_hole's_images_already_included_eV": 1.76}}, {"line": "Al 2p3/2", "atom": "Al7", "which_is": "surface Al bonded to 5 O, and to O of the species", "atoms_like_it_with_itself": 1, "bond_lengths_ang": {"O": [1.83, 1.86, 1.92, 1.95, 2.22], "species O": [1.84]}, "height_over_the_clean_face's_outermost_heavy_atom_ang": -1.9, "binding_energy_eV": {"r²SCAN": 79.38, "HSE06": 79.34, "PBEsol": 79.09}, "shifts": [{"from": "the substrate's own line", "eV": {"r²SCAN": 0.18, "HSE06": 0.18, "PBEsol": 0.16}, "initial-state_part_in_r²SCAN_eV": 0.16, "final-state_part_in_r²SCAN_eV": 0.02}], "in_r²SCAN": {"bader_charge_without_and_with_the_hole_e": [2.52, 2.96], "correction_for_the_hole's_images_already_included_eV": 1.73}}, {"line": "O 1s", "atom": "O8", "which_is": "surface O bonded to H and 2 Al", "atoms_like_it_with_itself": 1, "bond_lengths_ang": {"H": [1.01], "Al": [1.8, 1.8]}, "hydrogen_bonds": ["donated to O, 1.66 Å from the H"], "height_over_the_clean_face's_outermost_heavy_atom_ang": -2.5, "binding_energy_eV": {"r²SCAN": 537.92, "HSE06": 537.9, "PBEsol": 537.83}, "shifts": [{"from": "the substrate's own line", "eV": {"r²SCAN": 1.89, "HSE06": 1.91, "PBEsol": 1.79}, "initial-state_part_in_r²SCAN_eV": 1.37, "final-state_part_in_r²SCAN_eV": 0.52}], "in_r²SCAN": {"bader_charge_without_and_with_the_hole_e": [-1.55, -0.9], "correction_for_the_hole's_images_already_included_eV": 1.66}}, {"line": "O 1s", "atom": "O9", "which_is": "surface O bonded to 3 Al, and to Hf of the species", "atoms_like_it_with_itself": 1, "bond_lengths_ang": {"Al": [1.83, 1.83, 1.91], "species Hf": [2.49]}, "height_over_the_clean_face's_outermost_heavy_atom_ang": -1.8, "binding_energy_eV": {"r²SCAN": 535.65, "HSE06": 535.63, "PBEsol": 535.73}, "shifts": [{"from": "the substrate's own line", "eV": {"r²SCAN": -0.38, "HSE06": -0.36, "PBEsol": -0.31}, "initial-state_part_in_r²SCAN_eV": -0.34, "final-state_part_in_r²SCAN_eV": -0.04}], "in_r²SCAN": {"bader_charge_without_and_with_the_hole_e": [-1.62, -0.94], "correction_for_the_hole's_images_already_included_eV": 1.73}}], "agreement_of_the_functionals": {"shifts_whose_sign_they_agree_on": 11, "shifts_whose_sign_they_disagree_on": 0, "their_mean_span": "0.06 eV, or 8% of the shifts' mean size"}, "clean_face's_top_atoms'_binding_energies_in_r²SCAN_eV": ["O bonded to H and 2 Al, 1.3 Å deep: 537.32", "O bonded to H and 2 Al, 2.4 Å deep: 537.54", "Al bonded to 5 O, 1.4 Å deep: 79.40", "Al bonded to 5 O, 3.2 Å deep: 79.84", "O bonded to H and Al, 0.0 Å deep: 536.31", "O bonded to H and Al, 0.5 Å deep: 537.19", "O bonded to H and 3 Al, 2.9 Å deep: 537.35", "Al bonded to 6 O, 2.8 Å deep: 79.67", "O bonded to 3 Al, 2.8 Å deep: 535.97", "O bonded to 3 Al, 2.8 Å deep: 536.76", "Al bonded to 4 O, 3.0 Å deep: 79.31", "O bonded to 2 Al, 2.5 Å deep: 535.84"], "structure": {"about": "In Å, with z along the outward normal. The atoms with lines are numbered, and the rest of the species and the slab's nearest atoms follow.", "cell_ang": [[14.947, 0.0, 0.0], [-0.473, 14.837, 0.0], [0.0, 0.0, 27.0]], "atoms": ["Hf1 0.00 0.00 0.00", "O2 1.68 1.41 -0.44", "C3 1.59 -2.08 1.82", "O4 -0.99 -1.70 -0.34", "C5 -0.59 1.95 3.75", "O6 1.49 -0.80 -1.73", "Al7 1.71 1.07 -2.25", "O8 -3.44 -1.46 -2.87", "O9 -0.12 1.19 -2.19", "C 2.92 -2.00 2.55", "O 1.38 -0.93 1.05", "H 3.11 -2.91 3.12", "H 3.74 -1.85 1.84", "H 2.92 -1.15 3.24", "H 1.56 -2.97 1.17", "H 0.78 -2.21 2.55", "C -0.43 0.61 3.06", "O -0.74 0.71 1.70", "H -1.61 2.32 3.64", "H 0.08 2.69 3.30", "H -0.36 1.87 4.81", "H -1.11 -0.12 3.53", "H 0.59 0.22 3.19", "C 2.63 2.21 1.64", "C 2.89 1.57 0.29", "H 2.14 3.18 1.51", "H 2.00 1.56 2.24", "H 3.57 2.36 2.17", "H 3.37 0.59 0.42", "H 3.57 2.20 -0.30", "C -2.03 -2.74 1.59", "C -2.21 -2.17 0.19", "H -1.30 -3.55 1.59", "H -1.68 -1.96 2.27", "H -2.98 -3.13 1.97", "H -2.61 -2.96 -0.47", "H -2.96 -1.36 0.21", "H 2.27 -1.22 -1.29", "H -3.04 -0.54 -2.80", "Al -4.93 -1.33 -3.87", "Al -1.99 -2.40 -3.37", "Al -1.73 2.02 -1.95", "Al 0.99 -1.63 -3.30", "O 2.09 2.80 -2.79", "Al -0.66 0.49 -3.88", "O 3.52 0.75 -2.79", "H -2.27 1.41 0.39", "O 1.18 0.08 -4.16", "H 3.42 -2.84 -0.18", "H -0.81 -4.63 -0.39", "O -1.99 1.10 -0.47", "H 0.61 -3.18 -1.56", "O -2.34 0.87 -3.32", "O -2.08 -4.11 -2.80", "Al 3.73 2.41 -3.35", "O -0.23 2.68 -4.41", "O -0.76 -1.22 -3.22", "O 2.94 -1.95 -3.72", "O -4.88 0.32 -4.35", "O 3.72 -2.26 -0.89", "O -4.86 -2.77 -4.86"]}, "run_times": ["the ground state of a slab in VASP, in PBEsol and then r²SCAN and then HSE06, with its answer to a field (255 atoms): 11,184 s on 16 vCPUs (AMD EPYC).", "a core hole of a slab in VASP, in PBEsol and then r²SCAN and then HSE06, 9 runs (255 atoms): 3,061 to 5,534 s each on 16 vCPUs (AMD EPYC, Intel Xeon)."]}